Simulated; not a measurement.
{"formula": "CsLiTiO3", "space_group": "Cmcm", "property": "refractive index and optical absorption", "method": {"name": "r²SCAN by independent particles, moved to HSE06's gap, without excitons, local fields, phonons or spin–orbit coupling", "program": "dft", "known_error": "In our tests on 54 crystals with direct gaps over 1.2 eV, it missed the refractive index measured below the gap by 3% on average, while Abbe numbers were about a quarter too high, and absorption near the edge was often only half the measured."}, "notes": ["The onsets share the error of HSE06's gap. In our tests on 35 oxides of early transition metals to which it gave over 4 eV, HSE06's gap was always wider than the measured one, mostly an edge of absorption, by 1.0 eV on average.", "Coordinates of k are in the reciprocal axes of the conventional cell.", "The remaining notes are on the crystal's structure and ground state.", "In a wide-gap oxide of Ti, V, Nb, Ta, Mo or W, the gap in r²SCAN is typically 0 to 15% below the measured edge of absorption, by our tests."], "structure": {"cell": {"a": 5.501, "b": 13.589, "c": 5.434}, "sites": [["Cs", "4c", 0, 0.2508, 0.25], ["Li", "4c", 0, 0.5146, 0.25], ["Ti", "4c", 0, 0.958, 0.25], ["O", "4c", 0, 0.8303, 0.25], ["O", "8e", 0.2344, 0, 0]], "relaxed_in": "r²SCAN", "starting_structure": "a calculated one from the Alexandria database"}, "values": {"refractive_index_at_long_wavelengths": 1.79, "electronic_permittivity": 3.19, "refractive_index_at_589_nm": 1.82, "refractive_index_at_589_nm_by_polarisation": {"along a": 1.77, "along b": 1.86, "along c": 1.83}, "birefringence_at_long_wavelengths": 0.085, "birefringence_at_589_nm": 0.091, "abbe_number": 37, "onset_of_direct_absorption_at_1_per_μm_eV": 5.19, "onset_above_band_gap_eV": 0.14, "onset_of_direct_absorption_at_10_per_μm_eV": 5.63, "direct_absorption_at_589_nm_per_μm": 0, "efficiency_of_an_ideal_solar_cell_0.5_μm_thick_by_direct_absorption_percent": 0.0}, "ground_state": {"method": "r²SCAN", "program": "dft", "energy_above_hull_meV_per_atom": 31, "magnetic_order": "none"}, "notes_on_the_results": {"notes": ["Every transition is moved up by 1.24 eV, which makes the least direct gap 5.18 eV, as in HSE06. The band gap in HSE06 is 5.06 eV, and without phonons nothing is absorbed between the two.", "The transition across r²SCAN's least direct gap, at a point near k = (0.07, 1, 0), is weak: its Kane energy 2|p|²/m is 0.14 eV, as a mean over polarisations (0.00 along a, 0.00 along b and 0.42 along c). The first transition at that point whose mean Kane energy is 1 eV or more lies 0.48 eV higher.", "Some polarisation reaches 1 per μm at 5.18 eV, and at 6.17 eV all of them do, a spread of 0.99 eV. By axis, it is first reached at 5.24 eV along a, 6.17 eV along b and 5.18 eV along c.", "Up to 12 eV, the mean ε₂, smoothed by 0.1 eV, has peaks of 1.2 at 5.7 eV, 4.3 at 7.2 eV and 5.3 at 9.3 eV."]}, "run_times": {"this_property": ["HSE06 single point with band energies (12 atoms, 36 k-points, bands at 5 k-points): 23 s on 16 vCPUs (Intel Xeon).", "r²SCAN single point with independent-particle optics (12 atoms, 96 k-points, 48-point k-mesh for the optics, 94 bands, k·p interpolation between the k-points): 48 s on 4 vCPUs (Intel Xeon).", "r²SCAN single point with independent-particle optics (12 atoms, 96 k-points, 1 k-point for the optics, 33 empty bands): 14 s on 4 vCPUs (Intel Xeon).", "Together these used 10 vCPU-minutes."]}}